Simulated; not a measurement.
{"formula": "BaYFe4O7", "space_group": "C2", "property": "relaxed structure and formation energy", "method": {"name": "r²SCAN+U (U = 2.5 eV on Fe)", "program": "dft", "known_error": "On oxides and halides with a U in our tests, it missed measured formation enthalpies by 0.03 eV per atom and volumes by 1% on average. Its competing phases and elements may have used any of our builds. Put on one zero, their energies agreed within 0.13 meV per atom in nine of ten, but about one magnetic run in fifty ended in another state."}, "notes": ["The hull is built from a list of measured and predicted phases of these elements, in the same method. Most of those were relaxed by a learned potential and then loosely by DFT, which in a few left the potential's cell as it was.", "The energies of the metals with a U, and of O₂, F₂ and Cl₂, each have a shift that is fitted to measured formation enthalpies.", "A label such as Fe1 counts that element's sites, in the structure's order.", "The formation energy is relative to bcc Ba, hcp Y (ferromagnetic in r²SCAN, unlike the real metal; the moments lower that metal by about 40 meV per Y atom), Fe's fitted energy and O₂'s fitted energy.", "Its gap is called direct or indirect in the zone of the magnetic cell, which is twice as large as the crystal's primitive cell and folds its bands.", "In our tests on oxides, the gap in r²SCAN with a U missed measured ones by 0.5 eV on average, and was about as often too wide as too narrow.", "r²SCAN+U can choose the wrong magnetic order, or give one to a crystal that really has none.", "With a U, an order of the d orbitals can distort a crystal far more than it really does."], "caution": "Some of these results are doubtful; see the notes after them.", "values": {"formation_energy_eV_per_atom": -2.226, "energy_above_hull_meV_per_atom": 48, "band_gap_eV": 1.27, "gap_is_direct": false, "least_direct_gap_eV": 1.29, "density_g_per_cm3": 5.21, "volume_Å3_per_atom": 13.77, "magnetic_order": "antiferromagnetic", "kind_of_order_is_decided_in_this_method": true, "net_moment_μB_per_formula_unit": 0.0, "dimensions_of_bonding": 3, "is_polar": true, "nearest_neighbours_Å": {"Fe–O": 1.89, "Y–O": 2.23, "Ba–O": 2.75}, "neighbours": {"Ba": "8 O at 2.75 to 3.16 Å [4 more O at 3.62 to 3.72 Å]", "Y": "6 O at 2.23 to 2.31 Å [YO₆ octahedron, angles 84 to 96°]", "Fe1": "4 O at 1.89 to 2.04 Å and 1 Fe at 2.72 Å [FeO₄ tetrahedron, angles 98 to 122°]", "Fe2": "4 O at 2.00 Å [FeO₄ tetrahedron, angles 100 to 123°]", "O1": "4 Fe (2 at 2.00 and 2 at 2.04 Å)", "O2 and O3": "2 Fe at 1.95 to 2.00 Å (88 to 107° apart), 1 Y at 2.23 to 2.31 Å and 2 Ba at 3.02 to 3.16 Å", "O4 and O5": "2 Fe at 1.89 to 2.00 Å (102 to 109° apart), 1 Y at 2.27 to 2.28 Å and 1 Ba at 2.75 to 2.77 Å"}, "shortest_distances_of_other_pairs_Å": {"Y–Fe": 3.49, "Ba–Fe": 3.52, "Ba–Y": 3.84}, "lowest_mixture_of_other_formulas": [{"formula": "BaFe2O4", "space_group": "Cmc2_1", "share_of_atoms": 0.538, "formation_energy_eV_per_atom": -2.172, "structure_is_from": "the Materials Project"}, {"formula": "YFeO3", "space_group": "Pnma", "share_of_atoms": 0.385, "formation_energy_eV_per_atom": -2.871, "structure_is_from": "the Materials Project"}, {"formula": "Fe", "share_of_atoms": 0.077}], "energy_above_that_mixture_meV_per_atom": 48}, "structure": {"cell": {"a": 8.54, "b": 9.407, "c": 6.028, "beta": 132.32}, "sites": [["Ba", "2a", 0, 0, 0], ["Y", "2b", 0, 0.2525, 0.5], ["Fe", "4c", 0.0235, 0.6464, 0.7466], ["Fe", "4c", 0.2449, 0.3888, 0.2599], ["O", "2a", 0, 0.5218, 0], ["O", "2b", 0, 0.0151, 0.5], ["O", "2b", 0, 0.4977, 0.5], ["O", "4c", 0.1965, 0.7781, 0.4074], ["O", "4c", 0.2011, 0.2292, 0.0033]], "relaxed_in": "r²SCAN+U (U = 2.5 eV on Fe)", "before_relaxation": {"source": "a calculated one from the Materials Project", "space_group": "I-4", "cell": {"a": 6.332, "c": 9.355}, "sites": [["Ba", "2a", 0, 0, 0], ["Y", "2c", 0, 0.5, 0.25], ["Fe", "8g", 0.0307, 0.2592, 0.63], ["O", "2b", 0, 0, 0.5], ["O", "4f", 0, 0.5, 0.0045], ["O", "8g", 0.1965, 0.1973, 0.2259]]}}, "notes_on_the_results": {"notes": ["A learned potential took the relaxation's first steps, and DFT finished it. Its relaxation looked for no distortion of lower symmetry, except any that an order of spins or orbitals brings. A separate calculation of its harmonic phonons, in the same method, gave an imaginary mode. That may mean that the crystal would distort at 0 K, but in a metal or a magnet it can also be only an error of that calculation. These values are for the structure as given.", "The crystal's relaxation began in space group I-4 with 13 atoms in the primitive cell, and didn't keep that symmetry.", "Through its 8 O, Ba shares edges with 4 Y and 4 Fe, and corners with 4 Ba and 8 Fe. Through its 6 O, Y shares edges with 4 Ba, and corners with 12 Fe. Through its 4 O, each Fe shares an edge with 1 Ba, and corners with 2 Ba, 3 Y and 6 Fe (Fe–O–Fe 88 to 112°).", "Another structure of this formula, one from the Materials Project in space group P1, lies 3 meV per atom below the crystal, which counts as a tie, and has nearly the same volume.", "The lowest calculated mixture of competing phases rests on the fitted energy of Fe, with which that metal's compounds are usually off by 0.1 eV for each of its atoms, and seldom by over 0.3. Alloys and other metal-rich compounds of Fe are left out in r²SCAN+U, and one of them might lower the mixture.", "Occupations of the d shells' natural orbitals, out of 1 for each spin, with U = 2.5 eV on Fe: Fe1, majority 1.00 × 2, 0.99 × 2, 0.98 and minority 0.56, 0.18, 0.17, 0.10, 0.09; Fe2, majority 1.00, 0.99 × 3, 0.98 and minority 0.97, 0.14, 0.08 × 2, 0.06.", "The electrons with a U may settle in several states, and this is the lowest that a search found in this cell. The orbitals with a U have less symmetry than the starting structure, and the atoms were free to follow."]}, "run_times": {"relaxation_and_ground_state": ["r²SCAN+U single point, 6 runs (spin-polarised): from 40 s (13 atoms, 4×4×4 k-mesh) to 2.6 min (26 atoms, 24 k-points, light settings) on 4 vCPUs (AMD EPYC), summing to 8.4 min.", "r²SCAN+U single point (26 atoms, 30 k-points, spin-polarised, light settings): 63 s on 16 vCPUs (AMD EPYC).", "r²SCAN+U search for the lowest filling of the orbitals, 3 runs (spin-polarised, light settings): from 44 s (26 atoms, 8 k-points) to 3.9 min (13 atoms, 16 k-points) on 4 vCPUs (AMD EPYC), summing to 5.9 min.", "r²SCAN+U single point, 15 runs: from 14 s (13 atoms, 48 k-points, light settings) to 38 s (26 atoms, 24 k-points, spin-polarised, light settings) on 4 vCPUs (AMD EPYC), summing to 6.8 min.", "r²SCAN+U single point, 11 runs (spin-polarised): from 13 s (26 atoms, 30 k-points, light settings) to 55 s (26 atoms, 108 k-points) on 16 vCPUs (AMD EPYC), summing to 4.4 min.", "r²SCAN+U relaxation, 7 runs (spin-polarised): from 18 s (13 atoms, 48 k-points, 6 steps) to 2.2 min (26 atoms, 63 k-points, 10 steps) on 16 vCPUs (AMD EPYC), summing to 7.2 min.", "r²SCAN+U relaxation (13 atoms, 5×5×5 k-mesh, spin-polarised, 20 steps): 16 min on 16 vCPUs (AMD EPYC).", "r²SCAN+U single point with band energies, 2 runs (26 atoms, 108 k-points, spin-polarised): 51 s (bands at 31 k-points) and 79 s (bands at 78 k-points) on 16 vCPUs (AMD EPYC).", "Together these used 9.7 vCPU-hours."]}}